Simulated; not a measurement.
{"formula": "Gd2CuGa3", "space_group": "P3m1", "property": "magnetic ground state among collinear orders", "method": {"name": "r²SCAN", "program": "dft", "known_error": "On compounds whose moments are Gd's in our tests, it told rightly whether a magnet has a net moment or is an antiferromagnet in 74 of 88, and gave a net moment to 14 of the 68 antiferromagnets. Its competing phases and elements may have used any of our builds. Put on one zero, their energies agreed within 0.13 meV per atom in nine of ten, but about one magnetic run in fifty ended in another state."}, "notes": ["The moments are spins alone, and a site's is that within a sphere whose radius is about 0.4 of its atom's shortest bond.", "A label such as Gd1 counts that element's sites, in the structure's order.", "r²SCAN can choose the wrong magnetic order in a metal."], "caution": "Some of these results are doubtful; see the notes after them.", "values": {"magnetic_order": "antiferromagnetic", "kind_of_order_is_decided_in_this_method": true, "net_moment_μB_per_formula_unit": 0.0, "site_moments_μB": {"Gd1": [7.11, -7.11], "Gd2": [7.12, -7.12]}, "list_of_orders": [{"order": "the ground state's order (spins opposed in none of the Gd1–Gd2 pairs at 3.47 Å, none at 3.92 Å and 2/3 of the Gd1–Gd1 pairs at 4.35 Å)", "energy_meV_per_magnetic_atom": -12.1}, {"order": "spins opposed in all of the Gd1–Gd2 pairs at 3.47 Å, none at 3.92 Å and 2/3 of the Gd1–Gd1 pairs at 4.35 Å", "energy_meV_per_magnetic_atom": -6.8}, {"order": "spins opposed in all of the Gd1–Gd2 pairs at 3.47 Å, none at 3.92 Å and none of the Gd1–Gd1 pairs at 4.35 Å", "energy_meV_per_magnetic_atom": -5.8}, {"order": "parallel spins", "energy_meV_per_magnetic_atom": 0}]}, "structure": {"cell": {"a": 4.359, "c": 7.366}, "sites": [["Gd", "1a", 0, 0, 0], ["Gd", "1a", 0, 0, 0.4685], ["Cu", "1b", "1/3", "2/3", 0.2031], ["Ga", "1b", "1/3", "2/3", 0.7762], ["Ga", "1c", "2/3", "1/3", 0.2508], ["Ga", "1c", "2/3", "1/3", 0.6901]], "relaxed_in": "r²SCAN", "starting_structure": "a calculated one, made by putting other elements into a structure from the Materials Project or the Crystallography Open Database and relaxing it with the learned potential PET-OMat"}, "ground_state": {"method": "r²SCAN", "program": "dft", "energy_above_hull_meV_per_atom": 6}, "notes_on_the_results": {"notes": ["By their coarse meshes of k-points, the list's energies can be several meV off.", "Another structure of this formula, one built by analogy with a form of Ho₂NiGa₃, in space group Cm, lies 6 meV per atom below the crystal.", "Spins are parallel out to 3.91 Å, and opposed in 2/3 of the Gd1–Gd1 pairs at 4.36 Å and in 2/3 of the Gd2–Gd2 pairs at 4.36 Å. The spins form alternating (100) layers, 3.8 Å apart.", "This is the lowest state found from nine collinear starts. The list's distances and energies, per Gd, are from rougher runs with fewer k-points, on the structure relaxed from parallel spins. With the two compared states relaxed and with the full k-points, this state lies 11.0 meV per Gd below parallel spins. The list leaves out further states, from −5.1 up."]}}